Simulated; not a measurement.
{"step": "SiN(CH3)2* + H* → HN(CH3)2* + Si*", "face": "HfSi(210)", "about": "Part of a network of reactions for the thermal atomic layer deposition of HfSi on itself. The slab was cut from the crystal at rev-vdW-DF2's lattice (a = 6.878, b = 3.778, c = 5.234 Å), and is 6.0 Å thick, with its lowest 42% of atoms held and Si outermost. In rev-vdW-DF2 it had the lowest surface energy of 39 endings of 9 low-index faces that aren't polar, each in its smallest cell, at chemical potentials midway between those of the film's equilibria with its two neighbouring solids. In rev-vdW-DF2's tests of this slab with Cl, CO and an adatom, a finer k-mesh than the energies' moved an energy of adsorption by up to 0.004 eV (0.2%), a wider cell (where the site was the same) by 0.009 eV (0.5%), and more held layers by 0.07 eV (4.1%), where the percentages are of those energies' mean size.", "method": "Plane-wave PAW DFT in our DFT code. rev-vdW-DF2 made the structures and vibrations, from starts that learned potentials proposed, and r²SCAN+rVV10, optB88-vdW and RPBE are single points on those structures. optB88-vdW is close kin to rev-vdW-DF2, so their agreement shows little, and RPBE has no dispersion, so it binds large fragments too weakly. A star marks what is adsorbed. Each fragment is alone in its cell on a clean face, where a film that grows is crowded and rough. Energies are electronic, with no zero-point energy unless they say so. The slab is Hf24Si24, with its lowest 20 atoms held, in a cell of 1.07 nm² by 22.5 Å, with a dipole correction. Its k-mesh is 2×2 shifted for structures and 3×3 for energies, which are extrapolated from a Gaussian smearing of 0.2 eV. Each energy had a search for lower electronic states. rev-vdW-DF2's also tested for a magnet, and the other methods have spin only where it found one. Wavenumbers are with the slab held still, so by the reduced mass the stretch of a bond to one of its atoms is too low, by up to about half where that atom is much the lighter. Reactants and products are each at their lowest found, and apart, from runs that aren't among those timed here. Atoms count as bonded within 1.22 times the sum of their covalent radii plus 0.1 Å, and hollows of different stacking aren't told apart.", "search": "The learned potential PET-MAD began 36 scans and 80 guesses with the bonds half made, and refined the lowest, which it also tried at 24 other places. Another learned potential climbed from 32 copies of the lowest tops. DFT tried 3 of the lowest paths, and a lower one may exist. Moves between sites and conformers are taken to be faster than the step. One calculator jumped between all these structures, which is the likely cause of any warning on its trajectory's energy.", "known_errors": ["Against 15 barriers of small molecules on Ru, Rh, Ir and NiAl, derived from measurements (three are those of functionals that match molecular beams, one of them RPBE), the mean absolute error was 0.41 eV (46% of the mean size) in rev-vdW-DF2, 0.50 (55%) in r²SCAN+rVV10, 0.35 (39%) in optB88-vdW and 0.16 (18%) in RPBE. On average rev-vdW-DF2 put the 7 from the gas 0.56 eV (77%) too low, the 5 splittings on the surface 0.29 eV (31%) too low and the 3 recombinations 0.28 eV (22%) too high. In rev-vdW-DF2, 29 differences between them of over 0.2 eV (0.87 on average) were 58% off, and 86% had the right sign. So rev-vdW-DF2 missed our pass mark (0.2 eV and 25%, with differences under 50% off and 85% right in sign). RPBE met it. Trends between faces are barely tested. No measured case had a halogen, a precursor or a large ligand, or was on Mo or a silicide.", "A random 162 steps were searched again on PET-MAD alone, about three times as hard and from another seed. In rev-vdW-DF2 its top was over 0.1 eV lower (about 14% of a typical barrier) in 24, and that much higher in 11. Only 10 of the lower ones were converged saddles that lead to the products, and those were at most 0.5 eV lower.", "As a test of the program alone, VASP made r²SCAN+rVV10 single points on the same structures for 1099 steps of smaller fragments without spin. Its barriers differed from our DFT code's by a mean 0.004 eV (0.6% of their mean size), and by at most 0.03."], "outcome": "The top is a saddle that was converged on DFT's forces, with a negative curvature along its mode. DFT relaxations from its two sides gave the structures before and after it. Those could stop at 0.05 eV/Å, so either may be a shelf and no true minimum.", "top_above_the_reactants_eV": {"rev-vdW-DF2": 1.56, "r²SCAN+rVV10": 1.6, "optB88-vdW": 1.62, "RPBE": 1.49, "range": "0.13 eV, 8% of their mean size (0.06 eV without RPBE)"}, "reaction_energy_eV": {"rev-vdW-DF2": -0.08, "r²SCAN+rVV10": -0.19, "optB88-vdW": -0.04, "RPBE": -0.36, "range": "0.32 eV, 191% of their mean size (0.15 eV without RPBE)", "signs": "agree"}, "rates": {"about": "By transition-state theory, at kT/h over the highest in free energy of the top and the two sides, with no tunnelling, diffusion or count of equivalent paths. Where two fragments meet, a constant is per site, and is to be multiplied by both coverages. The adsorbate's atoms vibrate harmonically on a rigid slab, with imaginary modes and those under 50 cm⁻¹ raised to that, which understates the entropy of what is loosely bound.", "°C": [200, 300, 400], "forward": {"rev-vdW-DF2_zero_point_change_to_the_top_eV": -0.03, "rev-vdW-DF2_prefactor_over_the_top_at_300_°C_per_s": "1.8e+13", "log10_rate_constant_per_s": {"rev-vdW-DF2": [-3.1, -0.2, 1.9], "r²SCAN+rVV10": [-3.6, -0.6, 1.5], "optB88-vdW": [-3.8, -0.8, 1.4], "RPBE": [-2.4, 0.4, 2.3], "range": [1.4, 1.2, 0.9], "range_without_RPBE": [0.7, 0.6, 0.5]}}, "backward": {"rev-vdW-DF2_zero_point_change_to_the_top_eV": -0.18, "rev-vdW-DF2_prefactor_over_the_top_at_300_°C_per_s": "1.7e+12", "log10_rate_constant_per_s": {"rev-vdW-DF2": [-3.3, -0.5, 1.4], "r²SCAN+rVV10": [-4.9, -1.9, 0.3], "optB88-vdW": [-3.5, -0.7, 1.2], "RPBE": [-5.6, -2.4, -0.2], "range": [2.3, 1.9, 1.6], "range_without_RPBE": [1.6, 1.4, 1.1]}}}, "in_rev-vdW-DF2": {"apart": {"SiN(CH3)2*": "N to 1 Hf; Si to 2 Hf and 1 Si", "H*": "H to 2 Hf", "HN(CH3)2*": "N to 1 Hf", "Si*": "Si to 3 Hf and 2 Si"}, "along_the_path": {"before": {"eV_against_the_top_on_the_structures_mesh": -1.34, "parting_N5–Si10_Å": 1.88, "forming_N5–H11_Å": 2.72, "bonded": "N to 1 Hf; Si to 2 Hf and 1 Si; H to 2 Hf and 1 Si"}, "top": {"eV_against_the_top_on_the_structures_mesh": 0.0, "parting_N5–Si10_Å": 2.06, "forming_N5–H11_Å": 1.34, "bonded": "N to 1 Hf; Si to 2 Hf and 1 Si; H to 1 Hf"}, "after": {"eV_against_the_top_on_the_structures_mesh": -1.38, "parting_N5–Si10_Å": 4.42, "forming_N5–H11_Å": 1.03, "bonded": "N to 1 Hf; Si to 2 Hf and 2 Si"}}, "at_the_top": {"bonds_to_the_slab_Å": {"N5–Hf(s)": [2.45], "Si10–Si(s)": [2.35], "Si10–Hf(s)": [2.71, 2.85], "H11–Hf(s)": [2.01]}, "own_bonds_Å": {"C1–N5": 1.49, "N5–C6": 1.49, "N5–Si10": 2.06, "N5–H11": 1.34}, "bader_charge_e": -0.31, "bader_charges_e": {"C1": 0.28, "N5": -1.18, "C6": 0.27, "Si10": 0.11}, "work_function_eV": {"clean": 4.4, "with_it": 3.68}, "d_band_centre_of_the_bonded_atoms_when_clean_eV": 1.42, "largest_move_of_a_slab_atom_Å": 0.18, "wavenumbers_cm-1": "1109i 66 113 134 167 180 183 215 244 294 314 399 466 856 867 994 1076 1117 1120 1195 1380 1408 1421 1423 1438 1442 1520 2920 2924 3001 3003 3033 3039", "structure_Å": "C1 0.00 0.00 2.85; H2 0.99 0.42 3.08; H3 0.12 -0.94 2.29; H4 -0.55 -0.19 3.78; N5 -0.76 0.97 2.01; C6 -0.99 2.24 2.77; H7 -1.46 2.00 3.73; H8 -1.65 2.89 2.18; H9 -0.03 2.75 2.94; Si10 -2.61 0.21 1.53; H11 0.26 1.42 1.27; Hf(s) -0.62 0.80 -0.43; Hf(s) -3.88 0.59 -0.84; Si(s) -2.19 -1.56 0.04"}}, "run_times": ["a search for a fragment's poses with the learned potential PET-MAD (58 atoms): 384 s on 16 vCPUs (Intel Xeon).", "a search for a step's saddles with the learned potential PET-MAD (59 atoms): 1,793 s on 16 vCPUs (Intel Xeon).", "rev-vdW-DF2 search for a saddle and its ends in our DFT code, with the learned potential PET-MAD choosing the steps, 2 runs (59 atoms): 423 to 1,359 s each on 16 vCPUs (AMD EPYC, Intel Xeon).", "rev-vdW-DF2 relaxation of a slab in our DFT code (48 atoms): 69 s on 16 vCPUs (Intel Xeon).", "rev-vdW-DF2 single point on a slab in our DFT code, with a search for lower electronic states, 3 runs (48 to 59 atoms): 25 to 248 s each on 16 vCPUs (AMD EPYC, Intel Xeon).", "r²SCAN+rVV10 single point on a slab in our DFT code, with a search for lower electronic states, 2 runs (48 to 59 atoms): 90 to 123 s each on 16 vCPUs (AMD EPYC).", "optB88-vdW single point on a slab in our DFT code, with a search for lower electronic states, 2 runs (48 to 59 atoms): 50 to 112 s each on 16 vCPUs (AMD EPYC, Intel Xeon).", "RPBE single point on a slab in our DFT code, with a search for lower electronic states, 2 runs (48 to 59 atoms): 24 to 40 s each on 16 vCPUs (AMD EPYC).", "searches for saddles and their ends with a learned potential, and not DFT (59 atoms): 22 s on one shared H100.", "rev-vdW-DF2 force constants of an adsorbate by finite differences in our DFT code, 2 runs (59 atoms): 540 to 690 s each on 16 vCPUs (Intel Xeon)."]}